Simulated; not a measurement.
{"formula": "LiAuThTe3", "space_group": "Cmcm", "property": "refractive index and optical absorption", "method": {"name": "r²SCAN+rVV10 by independent particles, moved to HSE06's gap, without excitons, local fields, phonons or spin–orbit coupling", "program": "dft", "known_error": "In our tests on 54 crystals with direct gaps over 1.2 eV, it missed the refractive index measured below the gap by 3% on average, while Abbe numbers were about a quarter too high, and absorption near the edge was often only half the measured."}, "notes": ["Local fields would lower the index and the absorption most for light polarised perpendicular to its layers. In our tests on four layered semiconductors, that index less the one within the layers was 0.2 to 0.6 too high, so a large birefringence may be half the real one, and a small one many times too small or of the wrong sign. If p, d or f levels of Au and Te form a band edge, spin–orbit coupling mixes them, which can brighten a weak or forbidden transition, though not one that parity forbids, and can shrink the spread between polarisations.", "The remaining notes are on the crystal's structure and ground state.", "Without spin–orbit coupling, a narrow gap in r²SCAN+rVV10 of a compound of Sb, Te, Hg or Tl can be too wide as well as too narrow."], "caution": "Some of these results are doubtful; see the notes after them.", "values": {"refractive_index_at_long_wavelengths": 3.11, "electronic_permittivity": 9.7, "refractive_index_at_589_nm": 3.97, "refractive_index_at_589_nm_by_polarisation": {"along a": 4.33, "along b": 3.65, "along c": 3.91}, "birefringence_at_long_wavelengths": 0.11, "birefringence_at_589_nm": 0.687, "abbe_number": null, "onset_of_direct_absorption_at_1_per_μm_eV": 1.44, "onset_above_band_gap_eV": 0.45, "onset_of_direct_absorption_at_10_per_μm_eV": 2.15, "direct_absorption_at_589_nm_per_μm": 6.0, "efficiency_of_an_ideal_solar_cell_0.5_μm_thick_by_direct_absorption_percent": 22.8}, "structure": {"cell": {"a": 4.275, "b": 14.851, "c": 11.358}, "sites": [["Li", "4c", 0, 0.1697, 0.25], ["Au", "4c", 0, 0.5259, 0.25], ["Th", "4a", 0, 0, 0], ["Te", "4c", 0, 0.9058, 0.25], ["Te", "8f", 0, 0.3526, 0.565]], "relaxed_in": "r²SCAN+rVV10", "starting_structure": "a calculated one from the Open Quantum Materials Database"}, "ground_state": {"method": "r²SCAN+rVV10", "program": "dft", "energy_above_hull_meV_per_atom": 39, "magnetic_order": "none"}, "notes_on_the_results": {"notes": ["Every transition is moved up by 0.19 eV, which makes the least direct gap 0.99 eV, as in HSE06. That is also its band gap, to within 0.02 eV.", "The transition across r²SCAN+rVV10's least direct gap, at Γ, is weak: its Kane energy 2|p|²/m is 0.16 eV, as a mean over polarisations (0.49 along a, 0.00 along b and 0.00 along c). The first transition at that point whose mean Kane energy is 1 eV or more lies 0.44 eV higher.", "Direct absorption that is under 1 per μm, but can still matter in a thick piece, begins at the least direct gap of 0.99 eV.", "Some polarisation reaches 1 per μm at 1.04 eV, and at 1.54 eV all of them do, a spread of 0.50 eV. By axis, it is first reached at 1.04 eV along a, 1.42 eV along b and 1.54 eV along c. In between, the strongest absorption falls back to 1.1 per μm, at 1.16 eV.", "Up to 8 eV, the mean ε₂, smoothed by 0.1 eV, has a peak of 14 at 3.0 eV.", "Light of 589 nm lies above the direct gap, so the index there is the real part of a complex one, which we haven't tested and which can change fast with the wavelength. The mean index rises by 0.5198 from 656 to 486 nm, for an Abbe number of 5.7, which doesn't count, since the crystal absorbs at or near those wavelengths.", "Sunlight (AM1.5G) offers 49.1 mA/cm² above the band gap of 0.98 eV, of which a film 500 nm thick on a mirror, with no reflection at its front, absorbs 36.1. With only the radiative loss of a perfect absorber with that gap, a film's efficiency would be 22.8%.", "Spin–orbit coupling, which is left out, narrows the least direct gap by 0.11 eV, and may move the onsets by as much.", "The onsets share the error of HSE06's gap. In our tests on 27 semiconductors to which it gave under 1 eV, HSE06 missed the measured gap by 0.2 eV on average."]}, "run_times": {"this_property": ["HSE06 single point with band energies (12 atoms, 60 k-points, bands at 3 k-points): 43 s on 16 vCPUs (Intel Xeon).", "r²SCAN+rVV10 single point with independent-particle optics (12 atoms, 96 k-points, 170 bands, k·p interpolation between the k-points): 2.8 min on 4 vCPUs (Intel Xeon).", "r²SCAN+rVV10 single point with independent-particle optics (12 atoms, 96 k-points, 1 k-point for the optics, 44 empty bands): 73 s on 4 vCPUs (Intel Xeon).", "Together these used 27 vCPU-minutes."]}}